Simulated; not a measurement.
{"formula": "K2Te3", "space_group": "Pnma", "property": "lattice thermal conductivity", "of": {"temperature_K": 300}, "method": {"name": "the phonons' Boltzmann equation with three-phonon, four-phonon and isotope scattering, and wave-like tunnelling between branches, on forces from r²SCAN+rVV10", "program": "The DFT code, phono3py 4.13 and FourPhonon 1.3, with our own scripts for the force constants", "known_error": "In our test of r²SCAN near 300 K on 7 crystals with such strongly damped phonons, it was typically a factor of 1.4 from the measured value, and mostly too low."}, "notes": ["The conductivity is a mean over directions, for the perfect lattice as it is at 0 K, whether or not that survives to this temperature.", "The force constants were fitted to the forces in 70 randomly displaced supercells, with Born charges found by perturbation theory with r²SCAN.", "The strongest bonds set the cubic forces' share, which says little of a loosely held atom.", "The carriers' medians are weighted by the heat that each mode carries, and that of the free path needn't be the product of the other two. These medians follow whichever modes still carry the heat, so more scattering can raise them.", "Branches are counted from the lowest at each wavevector.", "The phonons' mesh has 273 wavevectors, and a listed mode's share of the heat is that of all its equivalent wavevectors together. The modes nearest Γ also stand for the longer waves that the mesh misses, so their shares, and those of the lowest frequencies, depend on the mesh.", "Tunnelling between branches is in the conductivity, and is left out of the shares of the heat and of the medians.", "An element's sites are numbered in the order in which the structure lists them.", "Wavevectors q are in the reciprocal axes of the conventional cell.", "The values leave out spin–orbit coupling.", "The remaining notes are on the crystal's structure and ground state.", "Without spin–orbit coupling, a narrow gap in r²SCAN+rVV10 of a compound of Sb, Te, Hg or Tl can be too wide as well as too narrow."], "caution": "Some of these results are doubtful; see the notes after them.", "structure": {"cell": {"a": 15.983, "b": 10.077, "c": 4.569}, "sites": [["K", "8d", 0.1232, 0.0296, 0.2199], ["Te", "4c", 0.0169, 0.25, 0.696], ["Te", "4c", 0.2392, 0.25, 0.7915], ["Te", "4c", 0.3767, 0.25, 0.1882]], "relaxed_in": "r²SCAN+rVV10", "starting_structure": "a measured one from the Crystallography Open Database"}, "values": {"conductivity_W_per_m_K": 0.54, "conductivity_by_axis_W_per_m_K": {"a": 0.56, "b": 0.52, "c": 0.53}, "isotopically_pure_conductivity_W_per_m_K": 0.54, "conductivity_in_100_nm_grains_W_per_m_K": 0.46, "conductivity_by_axis_within_one_100_nm_grain_W_per_m_K": {"a": 0.47, "b": 0.42, "c": 0.48}, "frequency_below_which_heat_is_carried_in_100_nm_grains_cm-1": {"50%": 27, "90%": 59}, "percent_of_heat_by_the_lowest_three_branches_in_100_nm_grains": 57, "lattice_thermal_diffusivity_mm2_per_s": 0.48, "isochoric_heat_capacity_MJ_per_m3_K": 1.11, "heat_carriers": {"median_free_path_nm": 12, "median_speed_km_per_s": 1.5, "median_lifetime_ps": 7.1, "percent_of_heat_capacity_that_carries_half_the_heat": 0.92}, "frequency_below_which_heat_is_carried_cm-1": {"50%": 25, "90%": 55}, "percent_of_heat_by_frequency_cm-1": {"0 to 20": 37, "20 to 30": 27, "30 to 40": 14, "40 to 50": 9, "50 to 60": 5, "60 to 70": 2, "70 to 80": 2, "over 80": 5}, "percent_of_heat_by_branch": {"1": 24, "2": 17, "3": 23, "4": 5, "5": 6, "6": 3, "7 to 60": 23}, "modes_that_carry_the_most_heat": [{"branch": 3, "at": "q = (0, 1/7, 0)", "equivalent_wavevectors": 2, "frequency_cm-1": 14, "speed_km_per_s": 2.9, "lifetime_ps": 47, "percent_of_heat": 5.1}, {"branch": 3, "at": "q = (1/3, 0, 0)", "equivalent_wavevectors": 2, "frequency_cm-1": 20, "speed_km_per_s": 2.6, "lifetime_ps": 22, "percent_of_heat": 3.6}, {"branch": 1, "at": "q = (1/3, 1/7, 0)", "equivalent_wavevectors": 4, "frequency_cm-1": 14, "speed_km_per_s": 1.7, "lifetime_ps": 30, "percent_of_heat": 3.0}, {"branch": 3, "at": "q = (1/3, 1/7, 0)", "equivalent_wavevectors": 4, "frequency_cm-1": 23, "speed_km_per_s": 2.5, "lifetime_ps": 12, "percent_of_heat": 2.5}, {"branch": 1, "at": "q = (1/3, 1/7, 1/13)", "equivalent_wavevectors": 8, "frequency_cm-1": 14, "speed_km_per_s": 1.6, "lifetime_ps": 15, "percent_of_heat": 2.3}, {"branch": 2, "at": "q = (1/3, 1/7, 1/13)", "equivalent_wavevectors": 8, "frequency_cm-1": 17, "speed_km_per_s": 1.7, "lifetime_ps": 13, "percent_of_heat": 2.2}, {"branch": 3, "at": "q = (0, 1/7, 1/13)", "equivalent_wavevectors": 4, "frequency_cm-1": 19, "speed_km_per_s": 2.5, "lifetime_ps": 11, "percent_of_heat": 2.0}, {"branch": 1, "at": "q = (1/3, 0, 1/13)", "equivalent_wavevectors": 4, "frequency_cm-1": 13, "speed_km_per_s": 1.6, "lifetime_ps": 21, "percent_of_heat": 1.8}], "heat_capacity_weighted_anharmonic_linewidth_percent_of_frequency": 4.9, "cubic_forces_at_classical_thermal_displacements_percent_of_harmonic": 28, "four_phonon_percent_of_heat_carrying_phonons_scattering": 11, "tunnelling_percent_of_conductivity": 20}, "ground_state": {"method": "r²SCAN+rVV10", "program": "dft", "energy_above_hull_meV_per_atom": 0, "magnetic_order": "none"}, "notes_on_the_results": {"notes": ["The conductivity would be 10% higher without four-phonon scattering, and unchanged in the relaxation-time approximation.", "Our own correction for the longest sound waves, which phono3py's mesh samples poorly, gives 11% of the conductivity.", "The grains' walls are taken to scatter every phonon. The conductivity in grains includes 0.11 W/(m K) of tunnelling, which was calculated again with the walls' scattering added to the modes' widths. The values by axis within one grain include tunnelling.", "Tunnelling isn't calculated again for the mean values without four-phonon scattering and with one isotope of each element, but is held at 0.11 W/(m K).", "By the fitted force constants, the lowest optical mode at Γ is 31 cm⁻¹, moving the atoms mostly along c, with 84% of its kinetic energy on Te (40% on Te3 and 26% on Te1) and 16% on K; and the lowest mode of the waves that double the cell, at q = (1/2, 0, 0), is 16 cm⁻¹, moving the atoms mostly along b, with 83% of its kinetic energy on Te (28% on Te1 and 28% on Te3) and 17% on K. Under 40 cm⁻¹ the fit can be off by tens of cm⁻¹, and can hide a weak instability. A mode can be low because its atoms are heavy, so these shares needn't show which atom is held most loosely.", "At 300 K its phonons are strongly damped. Heat then also shifts their frequencies, which is left out, and can change the value by a third or more.", "A separate calculation of its harmonic spectrum, by frozen waves, found no imaginary mode at its own wavevectors.", "The remaining notes are on the crystal's structure and ground state.", "Learned potentials relaxed some other structures of this formula and put them higher, and DFT didn't calculate them, so one may still be lower."]}, "run_times": {"this_property": ["Drawing of randomly displaced supercells: 1 s on 4 vCPUs (AMD EPYC).", "r²SCAN+rVV10 single point, 16 runs: from 51 s (60 atoms, 4 k-points) to 4.6 min (60 atoms, 2×2×2 k-mesh) on 4 vCPUs, summing to 31 min.", "r²SCAN+rVV10 single point, 52 runs: from 13 s (60 atoms, 4 k-points) to 3.4 min (100 atoms, 12 k-points) on 16 vCPUs, summing to 55 min.", "r²SCAN+rVV10 single point, 6 runs (2×2×2 k-mesh): from 4 s (80 atoms) to 4 s (100 atoms) on one H100 GPU, summing to 25 s.", "r²SCAN DFPT permittivity and Born charges with their ground state (20 atoms, 36 k-points, 312-point k-mesh for the density and further k-points of its own for the field's response): 10 min on 16 vCPUs (AMD EPYC).", "phono3py and FourPhonon, phonon Boltzmann transport with three-phonon scattering and randomly sampled four-phonon processes, after a fit of force constants to given forces (20 atoms, 273 three-phonon q-points): 5.3 min on 16 vCPUs (AMD EPYC).", "Together these used 21 vCPU-hours and 25 s of an H100."]}}